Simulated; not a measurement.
{"formula": "Ag2CrO4", "space_group": "Pnma", "property": "relaxed structure and ground state", "method": {"name": "rev-vdW-DF2", "program": "VASP 6.6.1", "in_general": "The crystal is relaxed with density functional theory in VASP, a plane-wave PAW code, using rev-vdW-DF2, a nonlocal van der Waals functional, with spin. DFT starts from a learned potential's guess (PET-MAD or PET-OMat) where that lies near the starting structure, and from the starting structure too where the guess goes far. A few collinear magnetic orders are tried wherever a moment survives, and the relaxation keeps the starting symmetry unless such an order lowers it. All this is at 0 K, for perfectly ordered crystals, without zero-point energy, spin–orbit coupling or a Hubbard U. VASP gives the energies, forces and stresses, and our own optimiser moves the atoms and the cell, with the stress corrected for the finite cutoff."}, "structure": {"cell": {"a": 10.009, "b": 6.933, "c": 5.568}, "sites": [["Ag", "4a", 0, 0, 0], ["Ag", "4c", 0.1399, 0.25, 0.51], ["Cr", "4c", 0.3179, 0.25, 0.0279], ["O", "4c", 0.1521, 0.25, 0.0865], ["O", "4c", 0.3488, 0.25, 0.7349], ["O", "8d", 0.1139, 0.5544, 0.6525]], "relaxed_in": "rev-vdW-DF2", "starting_structure": "a measured one from the Crystallography Open Database", "before_relaxation": {"space_group": "Pnma", "cell": {"a": 10.063, "b": 7.029, "c": 5.54}, "sites": [["Ag", "4a", 0, 0, 0], ["Ag", "4c", 0.134, 0.25, 0.4967], ["Cr", "4c", 0.3161, 0.25, 0.0161], ["O", "4c", 0.1506, 0.25, 0.0677], ["O", "4c", 0.3502, 0.25, 0.7211], ["O", "8d", 0.1155, 0.5647, 0.6417]]}}, "values": {"volume_Å3_per_atom": 13.8, "density_g_per_cm3": 5.7, "formation_energy_eV_per_atom": -1.162, "band_gap_eV": 1.23, "least_direct_gap_eV": 1.3, "magnetic_order": "none"}, "measured": ["Measured at an unlisted temperature: a = 10.063 Å, b = 7.029 Å and c = 5.540 Å (Hackert and Jacobson, Journal of Solid State Chemistry, 1971; COD 1509782). The relaxed volume is 1.4% smaller. In the measured cell, the relaxed fractional coordinates put every atom within 0.11 Å of its measured place."], "notes_on_the_results": {"notes": ["Relaxed Ag₂CrO₄: space group Pnma, 28 atoms in the primitive cell, 13.80 Å³ per atom, 5.70 g/cm³", "Neighbours: Ag1 has 6 O (2 at 2.28, 2 at 2.36 and 2 at 2.65 Å) [AgO₆ octahedron, uneven bonds]. Ag2 has 4 O (2 at 2.27, 1 at 2.36 and 1 at 2.44 Å) [AgO₄, with angles of 85, 111, 118 and 137°]. Cr has 4 O (1 at 1.66, 2 at 1.67 and 1 at 1.69 Å) [CrO₄ tetrahedron]. O1 has 1 Cr at 1.69 Å and 3 Ag at 2.36 Å. O2 has 1 Cr at 1.66 Å and 3 Ag (1 at 2.44 and 2 at 2.65 Å). O3 has 1 Cr at 1.67 Å and 2 Ag at 2.27 and 2.28 Å. The shortest Ag–Cr distance is 3.22 Å and Ag–Ag 3.47 Å.", "DFT ends in this structure both from the starting structure and from a learned potential's guess.", "Formation energy: −1.162 eV per atom, from fcc Ag (space group Fm-3m), antiferromagnetic bcc Cr (space group Im-3m) and O₂ molecules.", "Magnetism: no moments. No lower state came from starting with parallel or opposed spins.", "Band gap (rev-vdW-DF2): 1.23 eV, indirect, from Γ to a point near k = (0, 0, 0.37). The least direct gap is 1.30 eV, at a point near k = (0, 0, 0.3). Here k is in the reciprocal axes of the conventional cell."]}, "run_times": {"this_calculation": ["The learned potential PET-OMat, first guess at the structure, which DFT may not use (28 atoms): 11 s on 4 vCPUs (AMD EPYC).", "VASP, rev-vdW-DF2 single point, 5 runs (28 atoms): from 82 s (12 k-points, light settings) to 5.1 min (48 k-points) on 32 vCPUs (AMD EPYC), summing to 16 min.", "The learned potential PET-OMat, finite-difference Hessian to precondition DFT's relaxation, 2 runs (28 atoms): 9 to 17 s each on 4 vCPUs.", "VASP, rev-vdW-DF2 relaxation, 2 runs (28 atoms, 5 steps): 11 min (18 k-points) and 11 min (12 k-points) on 32 vCPUs (AMD EPYC).", "VASP, rev-vdW-DF2 single point with band energies (28 atoms, 24 k-points, bands at 84 k-points): 18 min on 32 vCPUs (AMD EPYC).", "Together these used 30 vCPU-hours."]}}